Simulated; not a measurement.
{"step": "MoH2(EtCp)2* → MoH2(cyclo[C(CH2CH2)CHCHCHCH])(EtCp)* + H*", "covered_by": "(EtCp)*, 3 in the cell, or 1.7 a nm²", "abbreviations": {"EtCp": "ethylcyclopentadienyl, C7H9"}, "face": "Mo(110)", "about": "Part of a network of reactions for the thermal atomic layer deposition of Mo on itself. The slab was cut from the crystal at rev-vdW-DF2's lattice (a = 3.149 Å), and is 6.7 Å thick, with its lowest 50% of atoms held. In rev-vdW-DF2's tests of this slab with Cl, CO and an adatom, a finer k-mesh than the energies' moved an energy of adsorption by up to 0.03 eV (1.5%), a wider cell (where the site was the same) by 0.02 eV (0.8%), and more held layers by 0.02 eV (0.9%), where the percentages are of those energies' mean size. ", "method": "Plane-wave PAW DFT in our DFT code. rev-vdW-DF2 made the structures and vibrations, from starts that learned potentials proposed, and r²SCAN+rVV10, optB88-vdW and RPBE are single points on those structures. optB88-vdW is close kin to rev-vdW-DF2, so their agreement shows little. RPBE has no dispersion, so it binds large fragments too weakly, to the slab and to each other. A star marks what is adsorbed. Energies are electronic, with no zero-point energy unless they say so. PET-MAD ran with D3 dispersion. The slab is Mo100, with its lowest 50 atoms held, in a cell of 1.75 nm² by 27.5 Å, with a dipole correction. Its k-mesh is 2×2 shifted for structures and 3×3 for energies, which are extrapolated from a Gaussian smearing of 0.2 eV. Each energy had a search for lower electronic states. rev-vdW-DF2's also tested for a magnet, and the other methods have spin only where it found one. In a bond or a structure the slab's atoms are marked (s) and the layer's (l), and z is from the slab's highest atom under the layer alone. Atoms count as bonded within 1.22 times the sum of their covalent radii plus 0.1 Å, and hollows of different stacking aren't told apart. Wavenumbers are with the slab held still, so by the reduced mass the stretch of a bond to one of its atoms is too low, by up to about half where that atom is much the lighter. The layer is held still too, so the stretch of a heavy atom's bond to one of its light atoms can be several times too low. The layer's copies are spectators, and whatever the equation names is added to them. Every structure has that same count, which stay whole on the slab but are arranged anew, and its energy is taken against the layer alone, as its own search arranged it, which needn't be the lowest way. What is added can squeeze the spectators into the rest of a small cell, which can cost more than on a wide face at this coverage. Only a metal atom that is added, bare or in a complex, may bond to spectators, and not if one of its ligands is their like. Any other bond to one counts as another species, and so as another step. Whether such a layer would form, or last at a process's temperature, isn't tested here. Each reactant and product is at its lowest found, in a cell of its own with the whole layer. But MoH2(EtCp)2* was sought by landing the free molecule, so a lower form may lie behind a barrier. A path may pass through such a form, and the values still count from the given one.", "the_layer_alone_in_rev-vdW-DF2": {"copies_by_their_bonds": {"C to 1 Mo; C to 2 Mo (×4)": 3}}, "search": "The learned potential PET-MAD began 18 scans and 40 guesses with the bonds half made, tried tops in 80 further arrangements of the spectators, and refined the lowest. DFT tried 2 of its lowest paths, and a lower one may exist. Moves between sites, of the spectators too, are taken to be faster than the step.", "known_errors": ["Against 15 barriers of small molecules on Ru, Rh, Ir and NiAl, derived from measurements (three are those of functionals that match molecular beams, one of them RPBE), the mean absolute error was 0.41 eV (46% of the mean size) in rev-vdW-DF2, 0.50 (55%) in r²SCAN+rVV10, 0.35 (39%) in optB88-vdW and 0.16 (18%) in RPBE. On average rev-vdW-DF2 put the 7 from the gas 0.56 eV (77%) too low, the 5 splittings on the surface 0.29 eV (31%) too low and the 3 recombinations 0.28 eV (22%) too high. In rev-vdW-DF2, 29 differences between them of over 0.2 eV (0.87 on average) were 58% off, and 86% had the right sign. So rev-vdW-DF2 missed our pass mark (0.2 eV and 25%, with differences under 50% off and 85% right in sign). RPBE met it. Trends between faces are barely tested. No measured case had a halogen, a precursor or a large ligand, or was on Mo or a silicide.", "In all 26 whole reactions that were checked against tabulated enthalpies (of metal halides, carbonyls and RuO₄), all four methods put the way from the gaseous precursor to the film too far uphill, by a mean 1.6 to 1.9 eV a molecule (47% to 57% of the mean size). Their spread doesn't show this error, and how it's shared among the steps is unknown.", "That check is of clean faces. Among spectators only two values were checked, water's binding among O on Ru and CO's barrier to burning among O on Rh (with 0.44 of a layer, against the measured 0.5), and the mean absolute error was 0.18 eV (20% of the mean size) in rev-vdW-DF2, 0.33 (37%) in r²SCAN+rVV10, 0.18 (21%) in optB88-vdW and 0.27 (30%) in RPBE. These are too few for a pass.", "A lower arrangement may exist. A fragment that is no step's reactant has seldom had such a start.", "Of 161 random states and tops on covered faces, a search twice as long from another seed found one lower by over 0.1 eV for 29 (18%), by 1.12 eV at most, and only a higher one for 25. It found one for 1 of the 2 that had none.", "In 14 random cases with no spin in the narrower cells, VASP's r²SCAN+rVV10 gave the saddles' heights over their two ends within 0.008 eV of this program's on average (1.0% of their mean size), and 0.04 eV at worst."], "outcome": "The top is a saddle that was converged on DFT's forces, with a negative curvature along its mode. DFT relaxations from its two sides gave the structures before and after it. Those could stop at 0.05 eV/Å, so either may be a shelf and no true minimum.", "top_above_the_reactants_eV": {"covered": {"rev-vdW-DF2": 1.19, "r²SCAN+rVV10": 1.15, "optB88-vdW": 1.33, "RPBE": 1.67, "range": "0.52 eV, 39% of their mean size (0.18 eV without RPBE)"}, "clean": {"rev-vdW-DF2": 0.7, "r²SCAN+rVV10": 0.72, "optB88-vdW": 0.79, "RPBE": 1.02}}, "top_above_the_free_molecule_eV": {"covered": {"rev-vdW-DF2": -2.74, "r²SCAN+rVV10": -3.26, "optB88-vdW": -2.56, "RPBE": 1.23, "range": "4.49 eV, 183% of their mean size (0.70 eV without RPBE)", "signs": "differ, but only by RPBE's"}, "clean": {"rev-vdW-DF2": -4.07, "r²SCAN+rVV10": -4.5, "optB88-vdW": -3.8, "RPBE": -1.16}}, "rise_of_the_top_from_the_clean_face_eV": {"rev-vdW-DF2": 1.32, "r²SCAN+rVV10": 1.25, "optB88-vdW": 1.24, "RPBE": 2.39, "range": "1.15 eV, 74% of their mean size (0.08 eV without RPBE)", "signs": "agree"}, "entrance": "PET-MAD pressed the molecule through the layer onto the slab and lifted it off in several ways, and DFT relaxed only the highest point of the lowest one or two, with the height of its centre held and springs that keep its bonds from stretching far, which can raise it. A point whose layer then moved by over 0.8 Å is passed over, so the easiest way in may be lower. It lay 6.6 Å from the slab, and at -0.08 eV against the free molecule in rev-vdW-DF2. So no clear barrier over the gas was seen, but the potential may hide one further in.", "rates": {"about": "By transition-state theory, at kT/h over the highest in free energy of the top and the two sides, with no tunnelling, diffusion or count of equivalent paths. Where two fragments meet, a constant is per site, and is to be multiplied by both coverages. The adsorbate's atoms vibrate harmonically on a rigid slab, with imaginary modes and those under 50 cm⁻¹ raised to that, which understates the entropy of what is loosely bound. They leave out the layer's own vibrations and the entropy of its arrangements. The products apart have no energy here, so no rise to them is counted.", "°C": [200, 300, 400], "forward": {"rev-vdW-DF2_zero_point_change_to_the_top_eV": -0.14, "rev-vdW-DF2_prefactor_over_the_top_at_300_°C_per_s": "7.5e+11", "log10_rate_constant_per_s": {"rev-vdW-DF2": [0.6, 2.6, 4.0], "r²SCAN+rVV10": [1.1, 3.0, 4.4], "optB88-vdW": [-0.8, 1.4, 3.0], "RPBE": [-4.4, -1.6, 0.5], "range": [5.5, 4.6, 3.9], "range_without_RPBE": [1.9, 1.6, 1.4]}}, "from_the_gas": {"about": "Of an ideal gas that is trapped at every collision, and then either leaves or takes this step, on 15 sites a nm². It assumes a free way to where the path begins, which may be a ready hole in the layer, so the real chance may be orders of magnitude lower.", "collisions_per_site_and_s_at_10_Pa": [4800.0, 4400.0, 4000.0], "log10_chance_per_collision_if_the_way_in_is_free": {"rev-vdW-DF2": [0.0, 0.0, 0.0], "r²SCAN+rVV10": [0.0, 0.0, 0.0], "optB88-vdW": [0.0, 0.0, 0.0], "RPBE": [-17.9, -16.0, -14.6], "range": [17.9, 16.0, 14.6], "range_without_RPBE": [0.0, 0.0, 0.0]}}}, "in_rev-vdW-DF2": {"apart": {"MoH2(EtCp)2*": "Mo to 4 Mo; C to 1 Mo (×2); C to 3 Mo; C to 2 Mo (×2); H to 1 Mo (×2)"}, "along_the_path": {"before": {"eV_against_the_top_on_the_structures_mesh": -0.89, "parting_C2–H4_Å": 1.11, "bonded": "Mo to 4 Mo; C to 1 Mo (×2); C to 3 Mo (×2); C to 2 Mo; H to 1 Mo (×2)"}, "top": {"eV_against_the_top_on_the_structures_mesh": 0.0, "parting_C2–H4_Å": 1.54, "bonded": "Mo to 4 Mo; C to 1 Mo (×3); H to 2 Mo; C to 3 Mo (×2); C to 2 Mo; H to 1 Mo (×2)"}, "after": {"eV_against_the_top_on_the_structures_mesh": -0.46, "parting_C2–H4_Å": 2.23, "bonded": "Mo to 4 Mo; C to 1 Mo (×3); H to 3 Mo; C to 3 Mo (×2); C to 2 Mo; H to 1 Mo (×2)"}}, "at_the_top": {"bonds_to_the_slab_Å": {"Mo1–Mo(s)": [2.64, 2.81, 2.94, 3.24], "C2–Mo(s)": [2.48], "H4–Mo(s)": [1.86, 2.17], "C9–Mo(s)": [2.12], "C10–Mo(s)": [2.46, 2.5, 2.6], "C12–Mo(s)": [2.27, 2.46], "C14–Mo(s)": [2.16], "C16–Mo(s)": [2.37, 2.56, 2.67], "H34–Mo(s)": [1.92], "H35–Mo(s)": [1.9]}, "own_bonds_Å": {"C2–C6": 1.53, "C6–C9": 1.5, "C9–C10": 1.49, "C10–C12": 1.52, "Mo1–C14": 2.37, "C12–C14": 1.52, "C9–C16": 1.46, "C14–C16": 1.51, "C18–C22": 1.53, "Mo1–C25": 2.45, "C22–C25": 1.5, "Mo1–C26": 2.42, "C25–C26": 1.42, "Mo1–C28": 2.35, "C26–C28": 1.43, "Mo1–C30": 2.31, "C28–C30": 1.43, "Mo1–C32": 2.35, "C25–C32": 1.43, "C30–C32": 1.44, "Mo1–H34": 1.84, "Mo1–H35": 1.8}, "bader_charge_e": -2.04, "bader_charges_e": {"Mo1": 0.85, "C2": -0.22, "C6": 0.07, "C9": -0.17, "C10": -0.34, "C12": -0.31, "C14": -0.35, "C16": -0.29, "C18": 0.03, "C22": 0.06, "C25": -0.1, "C26": -0.13, "C28": -0.16, "C30": -0.15, "C32": -0.15}, "work_function_eV": {"the_layer_alone": 3.53, "with_it": 3.23}, "wavenumbers_cm-1": "1061i 65 77 93 103 107 125 139 150 155 193 209 228 239 247 258 274 300 313 318 340 356 373 421 427 454 526 570 575 587 591 625 640 642 676 720 727 748 762 763 769 806 817 830 835 852 856 874 902 908 929 953 979 981 1009 1014 1038 1049 1051 1059 1070 1082 1083 1112 1146 1181 1195 1198 1215 1220 1229 1247 1287 1303 1317 1336 1353 1362 1367 1391 1400 1409 1432 1443 1456 1465 1477 1551 2805 2877 2888 2913 2927 2931 2946 2962 2992 3009 3017 3022 3044 3113 3135 3155 3167", "to_the_nearest_spectators_Å": ["H5–H(l) 1.83", "C28–H(l) 2.30", "C32–H(l) 2.40"], "structure_Å": "Mo1 0.00 0.00 2.13; C2 7.01 -1.53 2.42; H3 7.20 -2.48 2.95; H4 6.88 -2.46 1.20; H5 7.90 -0.91 2.62; C6 5.70 -0.91 2.89; H7 5.79 0.18 2.96; H8 5.45 -1.26 3.91; C9 4.54 -1.19 1.98; C10 4.00 -2.56 1.75; H11 4.53 -3.34 2.29; C12 2.48 -2.48 1.88; H13 1.95 -3.21 2.50; C14 2.13 -1.03 2.15; H15 1.77 -0.85 3.18; C16 3.40 -0.28 1.81; H17 3.49 0.76 2.18; C18 2.40 1.13 5.31; H19 3.26 0.90 5.96; H20 2.77 1.20 4.27; H21 2.03 2.13 5.60; C22 1.31 0.07 5.45; H23 1.73 -0.93 5.26; H24 0.96 0.04 6.50; C25 0.11 0.29 4.57; C26 -0.31 1.51 4.00; H27 0.22 2.45 4.08; C28 -1.55 1.30 3.32; H29 -2.16 2.07 2.84; C30 -1.90 -0.08 3.45; H31 -2.81 -0.54 3.08; C32 -0.85 -0.70 4.21; H33 -0.82 -1.74 4.54; H34 -0.31 -1.74 1.63; H35 1.19 1.30 1.78; Mo(s) -1.02 -1.11 -0.04; Mo(s) -1.84 1.45 -0.11; Mo(s) 1.75 -1.05 0.02; Mo(s) 0.83 1.51 -0.08; Mo(s) 7.23 -1.10 -0.02; Mo(s) 8.15 -3.66 -0.08; Mo(s) 4.54 -1.01 -0.14; Mo(s) 2.73 -3.58 -0.09; Mo(s) 5.39 -3.63 -0.16; Mo(s) 3.53 1.53 -0.16; H(l) 7.48 0.87 2.51; H(l) -0.70 3.28 2.50; H(l) -1.83 -2.52 2.98"}}, "doubts": ["Some of these results are doubtful; see the notes after them."], "notes_on_the_results": {"doubts": ["MoH2(EtCp)2* has a ring that lies on the surface, and holds its Mo by only one carbon, so it's well on the way to splitting.", "MoH2(EtCp)2* on the clean face has a ring that lies on the slab, and holds its Mo by only one carbon, so it's well on the way to splitting.", "On PET-MAD 36 of 112 starts of MoH2(EtCp)2* on the clean face broke up, so it may split as it lands. Its state is only the lowest that stayed whole."]}, "run_times": ["a search for a fragment's layers with the learned potential PET-MAD (244 atoms): 8,285 s on 16 vCPUs (AMD EPYC).", "anneals by molecular dynamics, and relaxations with a learned potential, and not DFT (148 atoms): 124 s on one shared H100.", "relaxations with a learned potential, and not DFT (148 atoms): 2 s on one shared H100.", "rev-vdW-DF2 relaxation of a slab in our DFT code, 4 runs (148 atoms): 257 to 449 s each on 16 vCPUs (AMD EPYC).", "a run of our DFT code that needed more memory, 2 runs (148 to 183 atoms): 277 to 380 s each on 16 vCPUs (AMD EPYC).", "rev-vdW-DF2 single point on a slab in our DFT code, with a search for lower electronic states, 2 runs (148 to 183 atoms): 288 to 714 s each on 32 vCPUs (AMD EPYC, Intel Xeon).", "a search for a fragment's poses with the learned potential PET-MAD (135 atoms): 2,221 s on 16 vCPUs (Intel Xeon).", "a search for a step's saddles with the learned potential PET-MAD, 2 runs (135 to 183 atoms): 1,180 to 3,263 s each on 16 vCPUs (AMD EPYC, Intel Xeon).", "a search for a fragment's poses among spectators with the learned potential PET-MAD (183 atoms): 2,148 s on 16 vCPUs (Intel Xeon).", "rev-vdW-DF2 search for a saddle and its ends in our DFT code, with the learned potential PET-MAD choosing the steps (183 atoms): 2,687 s on 16 vCPUs (Intel Xeon).", "r²SCAN+rVV10 single point on a slab in our DFT code, with a search for lower electronic states, 2 runs (148 to 183 atoms): 324 to 591 s each on 16 vCPUs (AMD EPYC, Intel Xeon).", "optB88-vdW single point on a slab in our DFT code, with a search for lower electronic states, 2 runs (148 to 183 atoms): 126 to 220 s each on 16 vCPUs (AMD EPYC, Intel Xeon).", "RPBE single point on a slab in our DFT code, with a search for lower electronic states, 2 runs (148 to 183 atoms): 138 to 225 s each on 16 vCPUs (AMD EPYC, Intel Xeon).", "rev-vdW-DF2 single point on a slab in our DFT code, with a search for lower electronic states (148 atoms): 85 s on 16 vCPUs (AMD EPYC).", "rev-vdW-DF2 force constants of an adsorbate by finite differences in our DFT code, 6 runs (183 atoms): 1,758 to 3,652 s each on 16 vCPUs (AMD EPYC, Intel Xeon)."]}